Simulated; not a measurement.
{"formula": "CaPd5In2", "space_group": "Immm", "property": "relaxed structure and formation energy", "method": {"name": "r²SCAN", "program": "dft", "known_error": "On alloys and other crystals with few anions or none in our tests, it missed measured formation enthalpies by 0.05 eV per atom and volumes by 1.5% on average. Its competing phases and elements may have used any of our builds. Put on one zero, their energies agreed within 0.13 meV per atom in nine of ten, but about one magnetic run in fifty ended in another state."}, "notes": ["The hull is built from a list of measured and predicted phases of these elements, in the same method. Most of those were relaxed by a learned potential and then loosely by DFT, which in a few left the potential's cell as it was.", "In our tests the cohesive energies of 22 transition metals missed by 0.4 eV per atom on average, and a compound carries its elements' errors in proportion.", "The states at the Fermi level are averaged over about 0.1 eV.", "A label such as Pd1 counts that element's sites, in the structure's order.", "The formation energy is relative to fcc Ca, fcc Pd (ferromagnetic in r²SCAN, unlike the real metal; the moments lower that metal by about 10 meV per Pd atom) and tetragonal In.", "Our list of phases has no other structure of this formula, so none was compared."], "caution": "Some of these results are doubtful; see the notes after them.", "structure": {"cell": {"a": 4.165, "b": 5.774, "c": 12.618}, "sites": [["Ca", "2a", 0, 0, 0], ["Pd", "2d", 0.5, 0, 0.5], ["Pd", "8l", 0, 0.2376, 0.3875], ["In", "4j", 0.5, 0, 0.2853]], "relaxed_in": "r²SCAN", "before_relaxation": {"source": "a guess, made by putting other elements into a known structure and scaling its cell", "space_group": "Immm", "cell": {"a": 4.108, "b": 7.318, "c": 10.52}, "sites": [["Ca", "2a", 0, 0, 0], ["Pd", "2d", 0.5, 0, 0.5], ["Pd", "8l", 0, 0.1924, 0.3503], ["In", "4j", 0.5, 0, 0.2646]]}}, "values": {"formation_energy_eV_per_atom": -0.553, "energy_above_hull_meV_per_atom": 87, "cohesive_energy_eV_per_atom": 3.98, "band_gap_eV": 0.0, "states_at_fermi_level_per_eV_per_atom": 0.34, "unenhanced_sommerfeld_coefficient_mJ_per_K2_per_mol_of_atoms": 0.79, "density_g_per_cm3": 8.77, "volume_Å3_per_atom": 18.97, "magnetic_order": "none", "dimensions_of_bonding": 3, "is_polar": false, "nearest_neighbours_Å": {"Pd–In": 2.66, "Ca–Pd": 2.89}, "neighbours": {"Ca": "10 Pd (2 at 2.89 and 8 at 2.94 Å)", "Pd1": "2 In at 2.71 Å, 8 Pd at 2.87 Å and 2 Ca at 2.89 Å [cuboctahedron]", "Pd2": "3 In (1 at 2.66 and 2 at 2.81 Å), 5 Pd at 2.74 to 3.03 Å and 2 Ca at 2.94 Å", "In": "7 Pd (2 at 2.66, 1 at 2.71 and 4 at 2.81 Å)"}, "shortest_distances_of_other_pairs_Å": {"In–In": 3.67, "Ca–In": 3.96}, "lowest_mixture_of_other_formulas": [{"formula": "Pd2In", "space_group": "Pnma", "share_of_atoms": 0.5, "formation_energy_eV_per_atom": -0.566, "structure_is_from": "the Materials Project"}, {"formula": "CaPd2", "space_group": "Fd-3m", "share_of_atoms": 0.25, "formation_energy_eV_per_atom": -0.716, "structure_is_from": "the Materials Project"}, {"formula": "CaPd3In2", "space_group": "P6mm", "share_of_atoms": 0.25, "formation_energy_eV_per_atom": -0.715, "structure_is_from": "our own calculations"}], "energy_above_that_mixture_meV_per_atom": 87}, "notes_on_the_results": {"notes": ["DFT reaches this structure both by itself and after a learned potential has taken the relaxation's first steps. No distortion of lower symmetry was looked for, except any that an order of spins or orbitals brings, so the crystal may be unstable against one.", "In a separate calculation of its elastic constants at 0 K, a strain lowered the structure's energy, so it came out mechanically unstable. These values are for it undistorted.", "The crystal's relaxation moved far from the starting structure.", "No lower state came from starting with parallel spins."]}, "run_times": {"relaxation_and_ground_state": ["The learned potential PET-MAD, first guess at the structure, which DFT may not use (8 atoms): 13 s on 4 vCPUs (AMD EPYC).", "r²SCAN single point, 6 runs (8 atoms): from 8 s (64 k-points, spin-polarised) to 17 s (576 k-points) on 4 vCPUs (AMD EPYC), summing to 67 s.", "r²SCAN relaxation, 2 runs (8 atoms): 7 s (243 k-points, 5 steps) and 10 s (576 k-points, 4 steps) on 16 vCPUs (AMD EPYC).", "r²SCAN relaxation, 3 runs (8 atoms): from 7 s (120 k-points, 3 steps) to 16 s (96 k-points, 8 steps) on 4 vCPUs (AMD EPYC), summing to 39 s.", "r²SCAN single point with band energies (8 atoms, 320 k-points, bands at 249 k-points): 11 s on 16 vCPUs (AMD EPYC).", "Together these used 15 vCPU-minutes."]}}